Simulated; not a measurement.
{"formula": "K2Li2NpS4", "space_group": "C2/m", "property": "relaxed structure and formation energy", "method": {"name": "r²SCAN", "program": "dft", "known_error": "On compounds of Pa to Cm in our tests, with or without rVV10, it missed over 50 measured formation enthalpies by 0.07 to 0.08 eV per atom and 147 volumes by 2.2% on average."}, "notes": ["A learned potential took the relaxation's first steps, and DFT finished it. No distortion of lower symmetry was looked for, except any that an order of spins or orbitals brings, so the crystal may be unstable against one.", "In our tests the cohesive energies of Th to Cm missed by up to 1 eV per atom.", "A label such as S1 counts that element's sites, in the structure's order.", "The formation energy is relative to bcc K, bcc Li, α-Np and orthorhombic S₈.", "A partly filled 5f shell has several states in r²SCAN, and a calculation can end in one that is up to 0.1 eV per atom above the lowest, with another gap and another ranking of the magnetic orders.", "The moments on neptunium are the spins alone, without the orbital moment, which opposes the spin and is usually as large or larger. The real moments on neptunium, and their order, may be quite different, or they may vanish.", "Neptunium has no stable isotope, so this crystal is radioactive.", "r²SCAN can choose the wrong magnetic order, or give one to a crystal that really has none."], "caution": "Some of these results are doubtful; see the notes after them.", "values": {"formation_energy_eV_per_atom": -1.695, "cohesive_energy_eV_per_atom": 4.03, "band_gap_eV": 1.2, "gap_is_direct": false, "least_direct_gap_eV": 1.25, "density_g_per_cm3": 3.62, "volume_Å3_per_atom": 23.31, "magnetic_order": "ferromagnetic", "kind_of_order_is_decided_in_this_method": false, "net_moment_μB_per_formula_unit": 3.0, "dimensions_of_bonding": 3, "is_polar": false, "nearest_neighbours_Å": {"Li–S": 2.41, "Np–S": 2.7, "K–S": 3.28}, "neighbours": {"K": "7 S at 3.28 to 3.41 Å", "Li": "4 S (2 at 2.41, 1 at 2.42 and 1 at 2.47 Å) [LiS₄ tetrahedron, angles 104 to 115°]", "Np": "6 S (2 at 2.70 and 4 at 2.74 Å) [NpS₆ octahedron, angles 84 to 96°]", "S1": "3 Li (2 at 2.41 and 1 at 2.47 Å), 1 Np at 2.70 Å and 3 K (2 at 3.28 and 1 at 3.32 Å)", "S2": "1 Li at 2.42 Å, 2 Np at 2.74 Å and 4 K (2 at 3.40 and 2 at 3.41 Å)"}, "shortest_distances_of_other_pairs_Å": {"Li–Li": 2.8, "Li–Np": 3.4, "K–Li": 3.46, "K–K": 3.85, "K–Np": 3.97}}, "structure": {"cell": {"a": 14.724, "b": 4.074, "c": 7.466, "beta": 110.46}, "sites": [["K", "4i", 0.1382, 0, 0.5622], ["Li", "4i", 0.3169, 0, 0.0109], ["Np", "2a", 0, 0, 0], ["S", "4i", 0.195, 0, 0.1689], ["S", "4i", 0.4824, 0, 0.2307]], "relaxed_in": "r²SCAN", "before_relaxation": {"source": "a calculated one from the Alexandria database", "space_group": "C2/m", "cell": {"a": 14.761, "b": 4.081, "c": 7.486, "beta": 110.22}, "sites": [["K", "4i", 0.1382, 0, 0.5621], ["Li", "4i", 0.3177, 0, 0.011], ["Np", "2a", 0, 0, 0], ["S", "4i", 0.1944, 0, 0.1684], ["S", "4i", 0.4833, 0, 0.2274]]}}, "notes_on_the_results": {"notes": ["Through its 4 S, Li shares edges with 2 Li and 2 Np, and corners with 2 Li (Li–S–Li 115°) and 1 Np. Through its 6 S, Np shares edges with 4 Li and 2 Np, and corners with 2 Li. That count leaves out K.", "No energy above the hull was calculated in this method.", "The magnetic order is undecided, since the lowest states are too close to rank with confidence.", "The band gap is indirect, from the zone-boundary point k = (0, 0, 0.5) to a point near k = (0.08, 0.36, 0). Both edges of the gap belong to the majority spin. The least direct gap within one spin lies at the zone-boundary point k = (0.5, 0.5, −0.5). r²SCAN puts the filled 5f levels of neptunium too high and the empty ones too low, so the real gap may be much wider than r²SCAN's. Here k is in the reciprocal axes of the conventional cell.", "The gap can differ in other magnetic orders that lie close in energy.", "The f electrons can settle in several states here, and a plain start needn't reach the lowest. So after a first relaxation and search of the magnetic orders, the DFT code searched for it, on coarse settings and with no symmetry imposed. The r²SCAN structure and order were then found again, starting from that search's orbitals. A lower state may still exist, as in a larger cell. Each search of the orbitals was also tried with a negligible U, of 10⁻⁶ eV, which can change where it ends. The crystal isn't compared with competing phases, since their orbitals weren't searched in that way. The ground state wasn't run with spin–orbit coupling."]}, "run_times": {"relaxation_and_ground_state": ["The learned potential PET-OMat, first guess at the structure, which DFT may not use (9 atoms): 11 s on 4 vCPUs (Intel Xeon).", "r²SCAN single point, 33 runs: from 8 s (9 atoms, 48 k-points, light settings) to 4.9 min (36 atoms, 50 k-points, spin-polarised) on 4 vCPUs, summing to 33 min.", "r²SCAN single point, 13 runs (spin-polarised): from 11 s (18 atoms, 48 k-points, light settings) to 2.4 min (36 atoms, 36 k-points, light settings) on 16 vCPUs, summing to 7.8 min.", "r²SCAN relaxation (9 atoms, 96 k-points, spin-polarised, 6 steps): 60 s on 16 vCPUs (Intel Xeon).", "r²SCAN relaxation (9 atoms, 48 k-points, spin-polarised, 5 steps): 2.5 min on 4 vCPUs (Intel Xeon).", "r²SCAN search for the lowest filling of the orbitals, 6 runs (spin-polarised, light settings): from 25 s (9 atoms, 12 k-points) to 6.2 min (36 atoms, 4 k-points) on 4 vCPUs (Intel Xeon), summing to 11 min.", "r²SCAN single point with band energies, 2 runs (9 atoms, 200 k-points, spin-polarised): 81 s (bands at 26 k-points) and 1.7 min (bands at 88 k-points) on 4 vCPUs (Intel Xeon).", "Together these used 5.7 vCPU-hours."]}}